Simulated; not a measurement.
{"formula": "BaSmCuTeSe2", "space_group": "Cmcm", "property": "band gap", "method": {"name": "HSE06, without phonons or spin–orbit coupling, but for the values that name the coupling", "program": "our DFT code", "known_error": "In our tests on 80 compounds of Cu or Ag, HSE06 missed the measured gap by 0.35 eV on average, and was usually too narrow."}, "notes": ["Real 4f levels can lie within the gap, and absorb light below it.", "Coordinates of k are in the reciprocal axes of the conventional cell.", "The remaining notes are on the crystal's structure and ground state.", "Sm is calculated as trivalent, with its 4f electrons held in the core, so their moment and levels are left out. Its PAW file is pslibrary's, regenerated with an added f projector that was set by agreement with VASP.", "Sm's empty 4f level may really lie below the conduction band, and narrow the gap.", "The ground state's values with spin–orbit coupling are our DFT code's without it, plus the changes that VASP finds in r²SCAN, since our DFT code can't add it with our PAW files that hold 4f electrons in the core."], "values": {"band_gap_eV": 1.42, "gap_type": "indirect", "valence_top_at": "Γ", "conduction_bottom_at": "zone-boundary point k = (0, 1, 0)", "least_direct_gap_eV": 1.63, "least_direct_gap_at": "zone-boundary point k = (0, 1, 0)", "band_gap_with_spin_orbit_eV": 1.32, "least_direct_gap_with_spin_orbit_eV": 1.52}, "structure": {"cell": {"a": 4.251, "b": 14.401, "c": 11.295}, "sites": [["Ba", "4c", 0, 0.2318, 0.25], ["Sm", "4a", 0, 0, 0], ["Cu", "4c", 0, 0.5281, 0.25], ["Te", "4c", 0, 0.9183, 0.25], ["Se", "8f", 0, 0.3719, 0.5721]], "relaxed_in": "r²SCAN+rVV10", "starting_structure": "a calculated one from the Open Quantum Materials Database"}, "ground_state": {"method": "r²SCAN+rVV10", "program": "our DFT code", "energy_above_hull_meV_per_atom": 30, "band_gap_eV": 0.94, "band_gap_with_spin_orbit_eV": 0.85, "magnetic_order_without_4f_moments": "none"}, "notes_on_the_results": {"notes": ["The gap with spin–orbit coupling is HSE06's, less the 0.10 eV that the coupling takes from the gap in VASP's r²SCAN on this structure. That is only an estimate. The least direct gap with it is estimated in the same way. The coupling can't be added in our DFT code, since our PAW files with 4f electrons in the core are only scalar-relativistic."]}, "run_times": {"this_property": ["Our DFT code, HSE06 single point with band energies (12 atoms, 81 k-points, bands at 3 k-points): 4.0 min on 16 vCPUs (AMD EPYC)."]}}